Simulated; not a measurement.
{"formula": "CsLiBeBr4", "space_group": "P2_1/m", "property": "Bader charges", "method": {"name": "r²SCAN+rVV10, with Bader's analysis of the density", "program": "our DFT code", "known_error": "In our tests on over 100 crystals, our DFT code's and VASP's mean charges of an element differed by 0.01 e in the median, and by about 0.3 e at most, in perchlorates, where our DFT code's match a calculation with all the electrons."}, "notes": ["A Bader charge is not an oxidation state: in a salt it's usually smaller, and in an alloy it also counts how the atoms share the space.", "Our own script averages the atoms' charges, and gives any maximum of the density on a bond between two like atoms of a non-metal or metalloid to those atoms.", "The remaining notes are on the crystal's structure and ground state.", "The gap of a halide in r²SCAN+rVV10 is typically 25 to 35% too narrow, by our tests."], "structure": {"cell": {"a": 5.961, "b": 7.324, "c": 9.533, "beta": 106.8}, "sites": [["Cs", "2e", 0.2269, 0.25, 0.3862], ["Li", "2e", 0.6197, 0.25, 0.9949], ["Be", "2e", 0.13, 0.25, 0.7952], ["Br", "2e", 0.0439, 0.25, 0.9993], ["Br", "2e", 0.8286, 0.25, 0.6044], ["Br", "4f", 0.3584, 0.0103, 0.7913]], "relaxed_in": "r²SCAN+rVV10", "starting_structure": "a calculated one from the Alexandria database"}, "values": {"mean_charges_e": {"Cs": 0.86, "Li": 0.91, "Be": 1.69, "Br": -0.86}, "mean_basin_volumes_Å3": {"Cs": 37.7, "Li": 4.0, "Be": 2.1, "Br": 38.9}}, "ground_state": {"method": "r²SCAN+rVV10", "program": "our DFT code", "energy_above_hull_meV_per_atom": 18, "magnetic_order": "none"}, "run_times": {"this_property": ["Our DFT code, r²SCAN+rVV10 single point with Bader charges (14 atoms, 108 k-points): 14 s on 16 vCPUs (Intel Xeon)."]}}